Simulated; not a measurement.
{"formula": "Nb2PTe2", "space_group": "R-3m", "property": "Bader charges", "method": {"name": "r²SCAN+rVV10, with Bader's analysis of the density", "program": "our DFT code", "known_error": "In our tests on over 100 crystals, our DFT code's and VASP's mean charges of an element differed by 0.01 e in the median, and by about 0.3 e at most, in perchlorates, where our DFT code's match a calculation with all the electrons."}, "notes": ["A Bader charge is not an oxidation state: in a salt it's usually smaller, and in an alloy it also counts how the atoms share the space.", "Our own script averages the atoms' charges, and gives any maximum of the density on a bond between two like atoms of a non-metal or metalloid to those atoms.", "Electrons between the atoms, as in an electride, count as an atom's unless the density has a maximum there.", "The values leave out spin–orbit coupling."], "values": {"mean_charges_e": {"Nb": 1.31, "P": -1.55, "Te": -0.53}, "mean_basin_volumes_Å3": {"Nb": 14.1, "P": 18.9, "Te": 34.4}}, "structure": {"cell": {"a": 3.677, "c": 29.675}, "sites": [["Nb", "6c", 0, 0, 0.3754], ["P", "3a", 0, 0, 0], ["Te", "6c", 0, 0, 0.2262]], "relaxed_in": "r²SCAN+rVV10", "starting_structure": "a calculated one from the Alexandria database"}, "ground_state": {"method": "r²SCAN+rVV10", "program": "our DFT code", "energy_above_hull_meV_per_atom": 42, "magnetic_order": "none"}, "run_times": {"this_property": ["Our DFT code, r²SCAN+rVV10 single point with Bader charges (5 atoms, 784 k-points): 14 s on 4 vCPUs (AMD EPYC)."]}}